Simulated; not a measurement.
{"formula": "YbS", "space_group": "Fm-3m", "property": "relaxed structure and ground state", "method": {"name": "RPBE", "program": "dft", "in_general": "The crystal is relaxed with density functional theory in a plane-wave PAW code, using RPBE, a GGA functional, with spin. DFT starts from a learned potential's guess (PET-MAD or PET-OMat) where that lies near the starting structure, and from the starting structure too where the guess goes far. A few collinear magnetic orders are tried wherever a moment survives, and the relaxation keeps the starting symmetry unless such an order lowers it. All this is at 0 K, for perfectly ordered crystals, without zero-point energy, spin–orbit coupling, a Hubbard U or long-range dispersion forces."}, "notes": ["Yb's 4f electrons are in the valence. Functionals often place such levels poorly, and we haven't tested RPBE on them."], "structure": {"cell": {"a": 5.673}, "sites": [["Yb", "4a", 0, 0, 0], ["S", "4b", 0.5, 0.5, 0.5]], "relaxed_in": "RPBE", "starting_structure": "a measured one from the Crystallography Open Database", "before_relaxation": {"space_group": "Fm-3m", "cell": {"a": 5.677}, "sites": [["Yb", "4a", 0, 0, 0], ["S", "4b", 0.5, 0.5, 0.5]]}}, "values": {"volume_Å3_per_atom": 22.82, "density_g_per_cm3": 7.46, "formation_energy_eV_per_atom": -2.001, "band_gap_eV": 0.0, "magnetic_order": "none"}, "measured": ["Measured at an unlisted temperature: a = 5.677 Å (Valence Instab. Relat. Narrow-Band Phenom., Proc. Int. Conf., page 61, 1977; COD 1538573). The relaxed volume is 0.2% smaller."], "notes_on_the_results": {"notes": ["Relaxed YbS: space group Fm-3m, 2 atoms in the primitive cell, 22.82 Å³ per atom, 7.46 g/cm³", "Neighbours: Yb has 6 S at 2.84 Å [YbS₆ octahedron]. S has 6 Yb at 2.84 Å.", "Formation energy: −2.001 eV per atom, from fcc Yb (space group Fm-3m) and orthorhombic S₈ (space group Fddd).", "Magnetism: no moments. No lower state came from starting with parallel spins.", "Band gap (RPBE): none, so it is a metal. The density of states at the Fermi level, averaged over about 0.1 eV, is 0.52 per eV per atom."]}, "run_times": {"this_calculation": ["RPBE single point, 4 runs (2 atoms): from 1 s (11×11×11 k-mesh, light settings) to 3 s (11×11×11 k-mesh, spin-polarised, light settings) on 4 vCPUs (Intel Xeon), summing to 8 s.", "RPBE relaxation, 2 runs (2 atoms): 5 s (12×12×12 k-mesh, 5 steps) and 9 s (17×17×17 k-mesh, 4 steps) on 4 vCPUs (Intel Xeon).", "RPBE single point with band energies (2 atoms, 1,024 k-points, bands at 145 k-points): 2 s on 4 vCPUs (Intel Xeon).", "Together these used 96 vCPU-seconds."]}}